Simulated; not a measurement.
{"formula": "BaRu6O12", "space_group": "P4/n", "property": "lattice thermal conductivity", "of": {"temperature_K": 600}, "method": {"name": "the phonons' Boltzmann equation with three-phonon, four-phonon and isotope scattering but none by electrons or spins, and wave-like tunnelling between branches, on forces from r²SCAN", "program": "The DFT code, phono3py 4.13 and FourPhonon 1.3, with our own scripts for the force constants", "known_error": "In our test on six metals, against the lattice's part in published calculations that have the electrons' scattering, three came within 15% and three were about 2 to 4 times too high, and four carbides and nitrides that we checked for their high values were 4 to 9 times too high."}, "notes": ["The crystal is taken as perfectly ordered, and any mixing of its elements on one kind of site, as in a solid solution, would usually lower the conductivity, and greatly if their masses differ widely.", "The conductivity is a mean over directions, for the perfect lattice as it is at 0 K, whether or not that survives to this temperature.", "The force constants were fitted to the forces in 36 randomly displaced supercells, without the long-range forces of Born charges, which need a gap.", "The forces are those of the antiferromagnetic state that was calculated, at 0 K. Heat that the spins carry is left out, and so is their scattering of phonons. That scattering would lower the lattice's part, above all where the spins are disordered.", "In r²SCAN the crystal has no gap, or one of under 0.1 eV. Heat that electrons carry, which is most of a good metal's, is left out, and so is their scattering of phonons. In our test, InAs, InSb and black phosphorus, whose calculated gaps are under 0.1 eV, came within 13% of their measured conductivities. Cu, TiC and θ-TaN came within 15% of the lattice's part in published calculations that have that scattering, but W was 4 times as high. Al was about 2 to 3.5 times as high as published even without it. TiN, HfN, TaC and NbC, which were checked for their high values, were 4 to 9 times as high as published lattice parts.", "The strongest bonds set the cubic forces' share, which says little of a loosely held atom.", "The carriers' medians are weighted by the heat that each mode carries, and that of the free path needn't be the product of the other two. These medians follow whichever modes still carry the heat, so more scattering can raise them.", "The carriers' speed along a direction is only its part that way, and the figures that name no direction are of the mean.", "Branches are counted from the lowest at each wavevector.", "The phonons' mesh has 45 wavevectors, and a listed mode's share of the heat is that of all its equivalent wavevectors together. The modes nearest Γ also stand for the longer waves that the mesh misses, so their shares, and those of the lowest frequencies, depend on the mesh.", "Tunnelling between branches is in the conductivity, and is left out of the shares of the heat and of the medians.", "This cell is nearly made up of copies of a smaller one, whose branches it folds together, so tunnelling's share isn't settled. In our test, on structures that a learned potential relaxed and with its forces, practically pure MgO, Si and AlN in cells of 16 to 64 atoms got 11 to 25% less conductivity than in their own cells, and up to 22% of it counted as tunnelling, against under 1%.", "An element's sites are numbered in the order in which the structure lists them.", "The heat capacity and the diffusivity too are the vibrations' alone.", "The supercells' electrons are smeared by 0.2 eV, which weakens any anomaly that comes from the Fermi surface.", "Wavevectors q are in the reciprocal axes of the conventional cell.", "The remaining notes are on the crystal's structure and ground state.", "Without a U, r²SCAN can turn an insulating oxide or halide with moments into a metal.", "r²SCAN can give a metal moments that are too large, or that the real one lacks, and can choose the wrong order."], "caution": "The crystal's structure or ground state is in some doubt; see the notes after the results.", "values": {"conductivity_W_per_m_K": 3.1, "conductivity_by_axis_W_per_m_K": {"a": 2.1, "b": 2.1, "c": 5.0}, "isotopically_pure_conductivity_W_per_m_K": 3.1, "conductivity_in_100_nm_grains_W_per_m_K": 2.6, "conductivity_by_axis_within_one_100_nm_grain_W_per_m_K": {"a": 1.6, "b": 1.6, "c": 4.5}, "frequency_below_which_heat_is_carried_in_100_nm_grains_cm-1": {"50%": 66, "90%": 233}, "percent_of_heat_by_the_lowest_three_branches_in_100_nm_grains": 37, "lattice_thermal_diffusivity_mm2_per_s": 0.98, "isochoric_heat_capacity_MJ_per_m3_K": 3.15, "heat_carriers": {"median_free_path_nm": 17, "median_speed_km_per_s": 2.6, "median_lifetime_ps": 6.9, "percent_of_heat_capacity_that_carries_half_the_heat": 0.78}, "heat_carriers_along_the_best_direction": {"median_speed_km_per_s": 1.9, "median_lifetime_ps": 3.0, "percent_of_heat_capacity_that_carries_half_the_heat": 1.9}, "heat_carriers_along_the_worst_direction": {"median_speed_km_per_s": 2.0, "median_lifetime_ps": 12, "percent_of_heat_capacity_that_carries_half_the_heat": 0.19}, "frequency_below_which_heat_is_carried_cm-1": {"50%": 57, "90%": 220}, "percent_of_heat_by_frequency_cm-1": {"0 to 50": 42, "50 to 100": 27, "100 to 150": 10, "150 to 200": 9, "200 to 250": 6, "250 to 300": 3, "over 300": 3}, "percent_of_heat_by_branch": {"1": 27, "2": 15, "3": 3, "4": 5, "5": 8, "6": 1, "7 to 228": 40}, "modes_that_carry_the_most_heat": [{"branch": 1, "at": "q = (1/3, 0, 0)", "equivalent_wavevectors": 4, "frequency_cm-1": 26, "speed_km_per_s": 3.1, "lifetime_ps": 20, "percent_of_heat": 7.1}, {"branch": 1, "at": "q = (1/3, 0, 1/5)", "equivalent_wavevectors": 8, "frequency_cm-1": 34, "speed_km_per_s": 3.0, "lifetime_ps": 12, "percent_of_heat": 6.2}, {"branch": 2, "at": "q = (1/3, 0, 1/5)", "equivalent_wavevectors": 8, "frequency_cm-1": 43, "speed_km_per_s": 2.8, "lifetime_ps": 12, "percent_of_heat": 5.5}, {"branch": 1, "at": "q = (1/3, 1/3, 1/5)", "equivalent_wavevectors": 8, "frequency_cm-1": 44, "speed_km_per_s": 2.9, "lifetime_ps": 13, "percent_of_heat": 5.3}, {"branch": 5, "at": "q = (1/3, 0, 0)", "equivalent_wavevectors": 4, "frequency_cm-1": 57, "speed_km_per_s": 4.4, "lifetime_ps": 6.9, "percent_of_heat": 5.1}, {"branch": 2, "at": "q = (1/3, 0, 0)", "equivalent_wavevectors": 4, "frequency_cm-1": 33, "speed_km_per_s": 2.7, "lifetime_ps": 16, "percent_of_heat": 4.3}, {"branch": 1, "at": "q = (1/3, 1/3, 0)", "equivalent_wavevectors": 4, "frequency_cm-1": 39, "speed_km_per_s": 3.0, "lifetime_ps": 16, "percent_of_heat": 4.1}, {"branch": 4, "at": "q = (1/3, 1/3, 1/5)", "equivalent_wavevectors": 8, "frequency_cm-1": 59, "speed_km_per_s": 2.3, "lifetime_ps": 9.8, "percent_of_heat": 1.9}], "heat_capacity_weighted_anharmonic_linewidth_percent_of_frequency": 2.1, "cubic_forces_at_classical_thermal_displacements_percent_of_harmonic": 23, "four_phonon_percent_of_heat_carrying_phonons_scattering": 7, "tunnelling_percent_of_conductivity": null}, "structure": {"origin_choice": 2, "cell": {"a": 9.883, "c": 9.452}, "sites": [["Ba", "2c", 0.25, 0.25, 0.1254], ["Ba", "2c", 0.25, 0.25, 0.7055], ["Ru", "8g", 0.0816, 0.6008, 0.9171], ["Ru", "8g", 0.08, 0.6053, 0.5829], ["Ru", "8g", 0.0817, 0.6037, 0.2502], ["O", "8g", 0.0515, 0.4006, 0.2487], ["O", "8g", 0.0517, 0.4008, 0.5843], ["O", "8g", 0.0543, 0.3965, 0.9168], ["O", "8g", 0.0892, 0.7947, 0.9163], ["O", "8g", 0.0906, 0.7969, 0.2503], ["O", "8g", 0.0927, 0.7975, 0.5832]], "relaxed_in": "r²SCAN", "starting_structure": "a calculated one from the Materials Project"}, "ground_state": {"method": "r²SCAN", "program": "dft", "energy_above_hull_meV_per_atom": 13, "magnetic_order": "antiferromagnetic"}, "notes_on_the_results": {"notes": ["The conductivity would be 6% higher without four-phonon scattering, and unchanged in the relaxation-time approximation.", "Our own correction for the longest sound waves, which phono3py's mesh samples poorly, gives 14% of the conductivity.", "The grains' walls are taken to scatter every phonon. The conductivity in grains includes 0.66 W/(m K) of tunnelling, which was calculated again with the walls' scattering added to the modes' widths. The values by axis within one grain include tunnelling.", "Tunnelling isn't calculated again for the mean values without four-phonon scattering and with one isotope of each element, but is held at 0.66 W/(m K).", "By the fitted force constants, the lowest optical mode at Γ is 52 cm⁻¹, moving the atoms mostly along c, with 99% of its kinetic energy on Ba (51% on Ba1 and 49% on Ba2); and the lowest mode of the waves that double the cell, at X, is 40 cm⁻¹, moving the atoms mostly perpendicular to c, with 64% of its kinetic energy on Ru (22% on Ru1 and 21% on Ru3), 20% on O and 16% on Ba. Under 40 cm⁻¹ the fit can be off by tens of cm⁻¹, and can hide a weak instability. A mode can be low because its atoms are heavy, so these shares needn't show which atom is held most loosely.", "A separate calculation of its harmonic spectrum, by frozen waves, found no imaginary mode at its own wavevectors.", "The remaining notes are on the crystal's structure and ground state.", "The ground state leaves out spin–orbit coupling, which is strong on Ru, and can change or remove the moments, and with them the order and any gap."]}, "run_times": {"this_property": ["Drawing of randomly displaced supercells: 9 s on 4 vCPUs (AMD EPYC).", "r²SCAN single point, 26 runs (spin-polarised): from 8.8 min (304 atoms, 12 k-points) to 36 min (380 atoms, 12 k-points) on 32 vCPUs, summing to 8.0 h.", "r²SCAN single point, 14 runs (spin-polarised): from 4.6 min (304 atoms, 4 k-points) to 13 min (304 atoms, 2×2×2 k-mesh) on 16 vCPUs (AMD EPYC), summing to 2.0 h.", "phono3py and FourPhonon, phonon Boltzmann transport with three-phonon scattering and randomly sampled four-phonon processes, after a fit of force constants to given forces (76 atoms, 45 three-phonon q-points): 16 min on 16 vCPUs (Intel Xeon).", "Together these used 294 vCPU-hours."]}}